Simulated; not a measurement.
{"formula": "Sr2BiBr", "space_group": "R-3m", "property": "Bader charges", "method": {"name": "r²SCAN+rVV10, with Bader's analysis of the density", "program": "our DFT code", "known_error": "In our tests on over 100 crystals, our DFT code's and VASP's mean charges of an element differed by 0.01 e in the median, and by about 0.3 e at most, in perchlorates, where our DFT code's match a calculation with all the electrons."}, "notes": ["A Bader charge is not an oxidation state: in a salt it's usually smaller, and in an alloy it also counts how the atoms share the space.", "Our own script averages the atoms' charges, and gives any maximum of the density on a bond between two like atoms of a non-metal or metalloid to those atoms.", "The values leave out spin–orbit coupling.", "The remaining notes are on the crystal's structure and ground state.", "The ground state's two gaps alone don't show whether spin–orbit coupling has inverted the bands.", "Without spin–orbit coupling, the gap in r²SCAN+rVV10 of a compound of Pb, Bi or Po can be far wider than the real one, as it is in PbTe and Bi₂Te₃.", "With spin–orbit coupling a gap in r²SCAN+rVV10 is usually too narrow, unless the bands are inverted, so it needn't be nearer the real one than the gap without."], "caution": "The crystal's structure or ground state is in some doubt; see the notes after the results.", "values": {"mean_charges_e": {"Sr": 1.44, "Bi": -1.95, "Br": -0.92}, "mean_basin_volumes_Å3": {"Sr": 22.1, "Bi": 58.8, "Br": 44.8}}, "structure": {"cell": {"a": 4.84, "c": 21.862}, "sites": [["Sr", "6c", 0, 0, 0.2555], ["Bi", "3a", 0, 0, 0], ["Br", "3b", 0, 0, 0.5]], "relaxed_in": "r²SCAN+rVV10", "starting_structure": "a calculated one, made by putting other elements into a structure from the Materials Project or the Crystallography Open Database and relaxing it with the learned potential PET-OMat"}, "ground_state": {"method": "r²SCAN+rVV10", "program": "our DFT code", "energy_above_hull_meV_per_atom": 72, "magnetic_order": "none"}, "notes_on_the_results": {"notes": ["The remaining notes are on the crystal's structure and ground state.", "Another structure of this formula, one from OQMD in space group I4_1/amd, lies 38 meV per atom below the crystal."]}, "run_times": {"this_property": ["Our DFT code, r²SCAN+rVV10 single point with Bader charges (4 atoms, 256 k-points): 10 s on 4 vCPUs (Intel Xeon)."]}}